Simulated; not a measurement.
{"formula": "MnPd7Sb2Te2", "space_group": "I4/mmm", "property": "orbital make-up of the electronic states", "method": {"name": "r²SCAN, with Löwdin's projections of the states", "program": "our DFT code", "known_error": "In our tests on 61 crystals, our DFT code and VASP agreed within 0.05 eV on a centre and 1 point on a share nine times in ten, but another choice of orbitals often changes a share by 10 to 60% of itself, and typically moves a centre by 0.1 eV, or by 0.3 for an early metal's d and 0.7 for a metal's p."}, "notes": ["Our DFT code projects the states on free atoms' orbitals, made orthogonal by Löwdin's method, and our own script averages over energy, so counts and shares are approximate.", "A shell's centre is the mean energy of the middle 80% of its filled states, over all its element's atoms, and its marks are the means around their 10% and 90% points. Its count includes its share of the bonds, so a formally empty shell has one too.", "Energies are from the Fermi level, and states are counted down to −12 eV, or −17 for Sb 5s, Sb 5p, Te 5s and Te 5p. A shell may have gaps between its marks, so its centre is a mean and needn't be a level. Weight in a distant band can pull a mark far out, and the centre too.", "Densities of states are of both spins, and are converged to about 5%, except beside narrow peaks and in dips. Those at the Fermi level are averaged over about 0.1 eV, so beside a steep edge they take in its tail.", "The rest of the states lies in shells that aren't named, such as most elements' outer s, or in no orbital, as between the atoms. Most metals' empty p shells aren't projected on, so their neighbours' counts and shares take in part of that weight.", "These states are calculated without spin–orbit coupling, which would split Sb 5p and Te 5p.", "The remaining notes are on the crystal's structure and ground state.", "r²SCAN can give a metal moments that are too large, or that the real one lacks, and can choose the wrong order."], "caution": "The crystal's structure or ground state is in some doubt; see the notes after the results.", "values": {"filled_shells": {"Mn 3d": {"electrons_per_atom": 5.4, "centre_eV": -2.94, "lower_mark_eV": -4.7, "upper_mark_eV": -1.2}, "Pd 4d": {"electrons_per_atom": 9.3, "centre_eV": -3.1, "lower_mark_eV": -4.9, "upper_mark_eV": -1.3}, "Sb 5s": {"electrons_per_atom": 1.7, "centre_eV": -9.58, "lower_mark_eV": -10.6, "upper_mark_eV": -3.2}, "Sb 5p": {"electrons_per_atom": 3.2, "centre_eV": -3.35, "lower_mark_eV": -5.5, "upper_mark_eV": -0.6}, "Te 5s": {"electrons_per_atom": 1.8, "centre_eV": -11.6, "lower_mark_eV": -12.5, "upper_mark_eV": -6.2}, "Te 5p": {"electrons_per_atom": 4.1, "centre_eV": -3.39, "lower_mark_eV": -5.6, "upper_mark_eV": -0.6}}, "states_at_the_fermi_level_per_eV_per_atom": 0.38, "mean_states_per_eV_per_atom_in_ranges_from_the_fermi_level": {"−1.5 to 0 eV": 0.76, "−0.3 to 0 eV": 0.43, "0 to 0.3 eV": 0.34, "0 to 1.5 eV": 0.42}, "shares_at_the_fermi_level_percent": {"Pd 4d": 33, "Te 5p": 22, "Sb 5p": 19, "Mn 3d": 5, "Sb 5s": 2, "Te 5s": 1, "the rest": 18}, "states_at_the_fermi_level_per_eV_per_atom_of_its_element": {"Mn 3d": 0.21, "Pd 4d": 0.21, "Sb 5s": 0.037, "Sb 5p": 0.43, "Te 5s": 0.028, "Te 5p": 0.5}}, "structure": {"cell": {"a": 3.956, "c": 30.863}, "sites": [["Mn", "2a", 0, 0, 0], ["Pd", "2b", 0, 0, 0.5], ["Pd", "4e", 0, 0, 0.2969], ["Pd", "8g", 0, 0.5, 0.0633], ["Sb", "4e", 0, 0, 0.3815], ["Te", "4e", 0, 0, 0.209]], "relaxed_in": "r²SCAN", "starting_structure": "a calculated one from the Alexandria database"}, "ground_state": {"method": "r²SCAN", "program": "our DFT code", "energy_above_hull_meV_per_atom": 93, "magnetic_order": "ferromagnetic", "kind_of_order_is_decided_in_this_method": false}, "notes_on_the_results": {"notes": ["Within 1.5 eV of the Fermi level the density of states, per eV and atom and averaged over about 0.1 eV, is highest (1.36) at −1.40 eV. Within 1.5 eV of the Fermi level it is lowest (0.33) at +0.20 eV.", "The remaining notes are on the crystal's structure and ground state.", "The magnetic order is undecided, since the lowest states are too close to rank with confidence."]}, "run_times": {"this_property": ["Our DFT code, r²SCAN single point with density of states (12 atoms, 9×9×9 k-mesh, 17×17×17 k-mesh for the density of states, spin-polarised): 3.0 min on 16 vCPUs (Intel Xeon)."]}}